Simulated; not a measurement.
{"title": "Electromigration barriers: the Al vacancy on Al3Hf(101)", "crystal": {"formula": "Al3Hf", "structure": "D022", "space group": "I4/mmm (139)", "r²SCAN conventional cell's edges in Å, and its angles": [3.922, 3.922, 8.856, 90.0, 90.0, 90.0]}, "face": "An ideal cut, bare and relaxed, with no search for a reconstruction or segregation. It has Al outermost. Of this plane's 4 ideal cuts it's the lowest in r²SCAN, at the exact composition. Those cuts are all between whole layers. A face with only part of its top layer wasn't among them, and can be lower.", "method": "Plane-wave PAW DFT, in a periodic slab of 96 atoms, 9.7 Å thick, with its lowest layers held, about 15 Å of vacuum and a dipole correction, at the perfect crystal's lattice at 0 K, with no spin–orbit coupling or zero-point energy. The learned potential PET-MAD proposed the starting structures, and gives none of the values. Structures and vibrations are r²SCAN's, without spin, with 0.25 eV of Gaussian smearing and k-points about 0.25 Å⁻¹ apart. Energies are single points on an interpolated mesh that is twice as fine, extrapolated from 0.15 eV of smearing to none, each with a search for lower electronic and magnetic states at 0.40 Å⁻¹. PBEsol and RPBE take those structures, scaled to their own volumes of the crystal. The smooth cutoff's middle is 360 eV in r²SCAN and 360 eV in the others.", "lab_check": "This method missed its lab check. The main method differed from 11 measured barriers of a metal's own adatom, on faces of Al, Cu, Ir, Rh and W, by 22% on average (9 too high), and gave no value for 1 more. Our limit for passing is 20%. Vacancies, formation energies and compounds' faces are unchecked.", "our_tests": "In r²SCAN, on pure metals, larger slabs moved 47 defects' easiest barriers on average by 5% of their mean size (0.29 eV at most, and 8 by over 10%), their formation energies by 10% (0.22 eV, and 22), and 39 activation energies by 4% (0.28 eV, and 7). Denser k-points moved barriers and activation energies by under 1% on average, and δD's prefactor by up to twofold. Compounds' faces weren't tested so. A search can miss a lower form or route. ", "about": "As this defect travels it carries 1 Al atom the other way. A migration barrier is the highest saddle of the lowest route found on which the defect advances without end, over the lowest form that has the same atoms, which needn't lie on that route. How much it carries depends on its number too, so the activation energy adds its formation energy, with atoms taken from or given to the bulk. That is an effective energy at 300 °C, with the chemical potentials that the bulk's single defects set at the exact composition. δD is its number per area in equilibrium, with its vibrations' entropy, times its diffusion coefficient and an atom's volume, on a terrace with no steps or thermal expansion. Neither δD nor the activation energy is given where it forms for under 0.15 eV in this slab, since a face with so cheap a defect wouldn't stay as it was cut. Rates are from classical harmonic transition-state theory, with the forms in equilibrium with each other, and are poor for barriers under about 0.15 eV. All methods use r²SCAN's vibrations of all the free atoms, in which any mode under 0.8 THz counts as that, but for a saddle's unstable one. Diffusion is that of a walk on the listed hops. A hop with no prefactor of its own takes that of r²SCAN's limiting one, and a form with no vibrations of its own takes the entropy of r²SCAN's lowest. The walk's count of parallel paths can be threefold off. The temperatures stand for a working chip, an accelerated test and the hottest step in making its wiring, at zero pressure. The current's force isn't calculated here. Lengths are in Å, volumes in Å³, charges in e and moments in μB. Bader charges are rough, and are left out where the program found their basins unstable.", "search": {"about": "The potential tried hops of near atoms of either element into an empty site, and of two in a chain where one alone fell back. The defect had to stay within about 5 Å across, with at most three further misplaced atoms or empty sites, and no deeper than 1.6 Å. That width left out its displaced neighbours. A second search, from another seed, went on from the first. It sought no saddle over 7 eV. r²SCAN screened the likely hops by single points, and refined the lowest routes by climbing-image elastic bands.", "on the potential": {"forms": 2, "elastic bands": 6}, "in r²SCAN": {"single points": 5, "relaxations": 1, "elastic bands": 2}}, "supercell": [[7.844, -9.6857, 0.0], [7.844, 9.6857, 0.0], [0.0, 0.0, 25.0]], "top layers of the clean face, in r²SCAN": {"Al": {}, "Hf": {}}, "forms, with energies over each method's lowest": [{"form": 1, "energy, eV": {"r²SCAN": 0.0, "PBEsol": 0.0, "RPBE": 0.0}, "in r²SCAN": {"parts": [{"part": "Al vacancy", "site's depth under the top": 0.0, "neighbours": {"Al": "2 at 2.43, 1 at 2.58", "Hf": "2 at 2.91"}, "neighbours in the perfect cell": {"Al": "2 at 2.57, 1 at 2.65", "Hf": "2 at 2.87"}}], "structure": {"elements, in order": "Al32Hf8Al39Hf16", "positions": [[1.961, 1.1518, 6.5], [3.922, 0.3578, 8.293], [1.961, 2.3822, 9.1895], [3.922, 4.4066, 10.0861], [5.883, 1.1518, 6.5], [7.844, 0.3578, 8.293], [5.883, 2.3822, 9.1895], [7.844, 4.4066, 10.0861], [7.844, 5.9947, 6.5], [9.805, 5.2007, 8.293], [7.844, 7.2251, 9.1895], [1.961, -0.4363, 10.0861], [7.844, -3.6911, 6.5], [9.805, -4.4851, 8.293], [7.844, -2.4607, 9.1895], [9.805, -0.4363, 10.0861], [9.805, 1.1518, 6.5], [11.7659, 0.3578, 8.293], [9.805, 2.3822, 9.1895], [11.7659, 4.4066, 10.0861], [3.922, -3.6911, 6.5], [5.883, -4.4851, 8.293], [3.922, -2.4607, 9.1895], [5.883, -0.4363, 10.0861], [11.7659, -3.6911, 6.5], [5.883, 5.2007, 8.293], [11.7659, -2.4607, 9.1895], [13.7269, -0.4363, 10.0861], [13.7269, 1.1518, 6.5], [7.844, -9.3279, 8.293], [13.7269, 2.3822, 9.1895], [7.844, -5.2791, 10.0861], [3.922, 3.1762, 7.3965], [7.844, 3.1762, 7.3965], [1.961, -1.6667, 7.3965], [9.805, -1.6667, 7.3965], [11.7659, 3.1762, 7.3965], [5.883, -1.6667, 7.3965], [13.7269, -1.6667, 7.3965], [7.844, -6.5095, 7.3965], [9.8115, -6.0606, 11.9012], [1.9717, 0.7684, 12.8102], [3.9219, 2.8677, 13.6924], [2.0941, 1.9998, 15.4054], [5.8764, 3.6252, 11.9013], [5.8722, 0.7688, 12.8101], [7.8254, 2.8097, 13.6296], [5.7507, 2.0005, 15.4051], [7.7441, 3.3628, 16.2284], [7.8462, 8.4682, 11.9039], [7.847, 5.5949, 12.8017], [1.9649, -2.0429, 13.6201], [7.8252, 6.7687, 15.4345], [1.979, -1.5132, 16.2183], [7.8418, -1.2175, 11.9037], [7.841, -4.0909, 12.802], [9.796, -2.0137, 13.6279], [7.8631, -2.9167, 15.4344], [9.7966, -1.3997, 16.2163], [9.797, 3.6168, 11.9121], [9.7904, 0.7656, 12.8265], [11.7661, 2.8123, 13.6382], [9.7746, 1.935, 15.4552], [11.7657, 3.3831, 16.2268], [3.9221, -1.2258, 11.8983], [3.9224, -4.1248, 12.8106], [5.8793, -2.0429, 13.62], [3.922, -2.9712, 15.423], [5.8652, -1.5135, 16.2183], [11.7658, -1.2093, 11.9032], [11.7655, -4.0831, 12.8147], [13.7358, -2.0139, 13.6277], [11.7656, -2.8963, 15.4564], [13.7352, -1.4008, 16.2158], [5.8912, -6.0689, 11.9121], [13.7416, 0.7656, 12.8266], [7.8625, -6.8763, 13.6298], [13.7569, 1.9347, 15.4553], [7.944, -6.325, 16.2289], [3.9219, 1.5906, 11.0062], [7.8965, 9.6816, 14.697], [7.8403, 1.5905, 11.0069], [3.9222, -0.0811, 14.6416], [9.8065, 6.4283, 11.0036], [5.8899, 4.8629, 14.6657], [9.8077, -3.2523, 11.0118], [5.9092, -4.867, 14.6984], [11.766, 1.5912, 11.0174], [7.7911, -0.0038, 14.6969], [5.8817, -3.2573, 11.0034], [9.7791, 4.8188, 14.6977], [5.8801, 6.4334, 11.012], [9.7977, -4.8231, 14.6665], [7.8477, -8.0953, 11.0069], [11.766, 0.0015, 14.6786]]}}}], "hops, with energies likewise": [{"hop": 1, "from form": 1, "to form": 1, "moves": ["Al goes 2.35 Å, from Al's site to Al's site", "Al goes 2.35 Å, from Al's site to Al's site"], "saddle, eV": {"r²SCAN": 0.55, "PBEsol": 0.51, "RPBE": 0.47}, "r²SCAN Vineyard prefactor from form 1, THz": 11.0}, {"hop": 2, "from form": 1, "to form": 1, "moves": ["Al goes 3.54 Å, from Al's site to Al's site", "Al goes 2.47 Å, from Al's site to Al's site", "Al swings aside and back"], "saddle, eV": {"r²SCAN": 0.81, "PBEsol": 0.73, "RPBE": 0.69}, "r²SCAN Vineyard prefactor from form 1, THz": 5.5, "note": "To within 0.15 Å, its saddle is also that of this hop in another orientation, and they share its rate in the diffusion."}], "directions": {"along [010]": {"the hops in one period of r²SCAN's route, each in some orientation and sense": [1], "limiting hop": {"r²SCAN": 1, "PBEsol": 1, "RPBE": 1}, "migration barrier, eV": {"r²SCAN": 0.55, "PBEsol": 0.51, "RPBE": 0.47, "spread": "0.08 eV, or 15% of their mean size"}, "activation energy, with its formation, eV": {"r²SCAN": 0.72, "PBEsol": 0.76, "spread": "0.05 eV, or 6% of their mean size"}, "rates": {"r²SCAN unstable mode, i THz": 2.4, "r²SCAN Vineyard prefactor from form 1, in the fixed cell, THz": 11.0, "log10 of the passages over one such saddle each way, per second, over the number of defects in the lowest form": {"100 °C": {"r²SCAN": 5.7, "PBEsol": 6.1, "RPBE": 6.7, "spread": 1.0}, "300 °C": {"r²SCAN": 8.3, "PBEsol": 8.5, "RPBE": 8.9, "spread": 0.6}, "400 °C": {"r²SCAN": 9.0, "PBEsol": 9.2, "RPBE": 9.5, "spread": 0.5}}}, "log10 of the defect's own diffusion coefficient at 300 °C, in cm²/s": {"r²SCAN": -6.6, "PBEsol": -6.3, "RPBE": -5.9}, "log10 of δD, in cm³/s": {"100 °C": {"r²SCAN": -19.3, "PBEsol": -19.9, "spread": 0.6}, "300 °C": {"r²SCAN": -15.9, "PBEsol": -16.3, "spread": 0.4}, "400 °C": {"r²SCAN": -14.9, "PBEsol": -15.3, "spread": 0.4}}, "limiting saddle, in r²SCAN": {"moving atoms": [{"element": "Al", "off the straight line": 0.29, "neighbours": {"Al": "1 at 2.57, 1 at 2.64, 1 at 2.66", "Hf": "1 at 2.90, 1 at 3.02"}}, {"element": "Al", "off the straight line": 0.29, "neighbours": {"Al": "1 at 2.57, 1 at 2.64, 1 at 2.66", "Hf": "1 at 2.90, 1 at 3.02"}}], "structure": {"elements, in order": "Al32Hf8Al39Hf16", "positions": [[1.961, 1.1518, 6.5], [3.922, 0.3578, 8.293], [1.961, 2.3822, 9.1895], [3.922, 4.4066, 10.0861], [5.883, 1.1518, 6.5], [7.844, 0.3578, 8.293], [5.883, 2.3822, 9.1895], [7.844, 4.4066, 10.0861], [7.844, 5.9947, 6.5], [9.805, 5.2007, 8.293], [7.844, 7.2251, 9.1895], [1.961, -0.4363, 10.0861], [7.844, -3.6911, 6.5], [9.805, -4.4851, 8.293], [7.844, -2.4607, 9.1895], [9.805, -0.4363, 10.0861], [9.805, 1.1518, 6.5], [11.7659, 0.3578, 8.293], [9.805, 2.3822, 9.1895], [11.7659, 4.4066, 10.0861], [3.922, -3.6911, 6.5], [5.883, -4.4851, 8.293], [3.922, -2.4607, 9.1895], [5.883, -0.4363, 10.0861], [11.7659, -3.6911, 6.5], [5.883, 5.2007, 8.293], [11.7659, -2.4607, 9.1895], [13.7269, -0.4363, 10.0861], [13.7269, 1.1518, 6.5], [7.844, -9.3279, 8.293], [13.7269, 2.3822, 9.1895], [7.844, -5.2791, 10.0861], [3.922, 3.1762, 7.3965], [7.844, 3.1762, 7.3965], [1.961, -1.6667, 7.3965], [9.805, -1.6667, 7.3965], [11.7659, 3.1762, 7.3965], [5.883, -1.6667, 7.3965], [13.7269, -1.6667, 7.3965], [7.844, -6.5095, 7.3965], [9.8049, -6.0476, 11.8752], [1.961, 0.8429, 12.8637], [3.931, 2.8388, 13.5513], [3.2901, 2.6125, 16.0265], [5.886, 3.6276, 11.9], [5.8521, 0.7591, 12.8273], [7.8248, 2.8045, 13.6384], [5.7825, 1.9232, 15.4851], [7.775, 3.35, 16.2371], [7.8431, 8.4596, 11.9083], [7.8306, 5.5659, 12.8281], [1.961, -2.0605, 13.631], [7.79, 6.7236, 15.4371], [1.961, -1.5812, 16.2366], [7.8418, -1.214, 11.9043], [7.8514, -4.0724, 12.8104], [9.805, -2.0149, 13.6311], [7.8712, -2.8975, 15.4505], [9.805, -1.3477, 16.2156], [9.805, 3.6165, 11.9291], [9.8049, 0.7727, 12.8264], [11.7851, 2.8044, 13.6385], [9.8051, 1.9267, 15.4701], [11.8349, 3.3504, 16.2371], [3.9228, -1.2261, 11.9084], [3.9354, -4.12, 12.8281], [5.8815, -2.042, 13.6341], [3.976, -2.9622, 15.437], [5.8826, -1.4127, 16.222], [11.7681, -1.2141, 11.9043], [11.7585, -4.0723, 12.8105], [13.7285, -2.0419, 13.6341], [11.7388, -2.8975, 15.4505], [13.7272, -1.4127, 16.222], [5.8799, -6.0581, 11.9], [13.7577, 0.7589, 12.8273], [7.8349, -6.8469, 13.5513], [13.8272, 1.923, 15.4851], [8.4755, -7.0731, 16.0265], [3.9158, 1.5809, 10.9917], [7.8852, 9.6462, 14.7061], [7.8374, 1.5883, 11.0173], [3.8807, -0.0395, 14.7061], [9.805, 6.4237, 11.0181], [5.8113, 4.7967, 14.704], [9.8049, -3.2475, 11.0019], [5.9547, -4.889, 14.704], [11.7725, 1.5883, 11.0173], [7.8184, -0.0002, 14.6699], [5.8818, -3.2546, 11.0057], [9.8049, 4.8145, 14.7209], [5.8842, 6.4311, 11.0057], [9.8049, -4.8754, 14.6825], [7.8501, -8.1048, 10.9917], [11.7915, -0.0003, 14.6698]]}}}, "across [010]": {"the hops in one period of r²SCAN's route, each in some orientation and sense": [2], "limiting hop": {"r²SCAN": 2, "PBEsol": 2, "RPBE": 2}, "migration barrier, eV": {"r²SCAN": 0.81, "PBEsol": 0.73, "RPBE": 0.69, "spread": "0.12 eV, or 16% of their mean size"}, "activation energy, with its formation, eV": {"r²SCAN": 0.99, "PBEsol": 0.98, "spread": "0.01 eV, or 1% of their mean size"}, "rates": {"r²SCAN unstable mode, i THz": 1.6, "r²SCAN Vineyard prefactor from form 1, in the fixed cell, THz": 5.5, "log10 of the passages over one such saddle each way, per second, over the number of defects in the lowest form": {"100 °C": {"r²SCAN": 1.7, "PBEsol": 2.9, "RPBE": 3.4, "spread": 1.7}, "300 °C": {"r²SCAN": 5.6, "PBEsol": 6.3, "RPBE": 6.7, "spread": 1.1}, "400 °C": {"r²SCAN": 6.6, "PBEsol": 7.3, "RPBE": 7.6, "spread": 1.0}}}, "log10 of the defect's own diffusion coefficient at 300 °C, in cm²/s": {"r²SCAN": -9.0, "PBEsol": -8.3, "RPBE": -8.0}, "log10 of δD, in cm³/s": {"100 °C": {"r²SCAN": -23.0, "PBEsol": -22.9, "spread": 0.1}, "300 °C": {"r²SCAN": -18.4, "PBEsol": -18.3, "spread": 0.1}, "400 °C": {"r²SCAN": -17.1, "PBEsol": -17.0, "spread": 0.1}}, "limiting saddle, in r²SCAN": {"moving atoms": [{"element": "Al", "off the straight line": 0.57, "neighbours": {"Al": "2 at 2.66", "Hf": "2 at 2.73"}}, {"element": "Al", "off the straight line": 0.19, "neighbours": {"Al": "1 at 2.56, 2 at 2.66, 1 at 2.97", "Hf": "1 at 2.85, 1 at 3.21"}}, {"element": "Al", "off the straight line": 0.29, "neighbours": {"Al": "1 at 2.56, 2 at 2.66, 1 at 2.97", "Hf": "1 at 2.85, 1 at 3.21"}}], "structure": {"elements, in order": "Al32Hf8Al39Hf16", "positions": [[1.961, 1.1518, 6.5], [3.922, 0.3578, 8.293], [1.961, 2.3822, 9.1895], [3.922, 4.4066, 10.0861], [5.883, 1.1518, 6.5], [7.844, 0.3578, 8.293], [5.883, 2.3822, 9.1895], [7.844, 4.4066, 10.0861], [7.844, 5.9947, 6.5], [9.805, 5.2007, 8.293], [7.844, 7.2251, 9.1895], [1.961, -0.4363, 10.0861], [7.844, -3.6911, 6.5], [9.805, -4.4851, 8.293], [7.844, -2.4607, 9.1895], [9.805, -0.4363, 10.0861], [9.805, 1.1518, 6.5], [11.7659, 0.3578, 8.293], [9.805, 2.3822, 9.1895], [11.7659, 4.4066, 10.0861], [3.922, -3.6911, 6.5], [5.883, -4.4851, 8.293], [3.922, -2.4607, 9.1895], [5.883, -0.4363, 10.0861], [11.7659, -3.6911, 6.5], [5.883, 5.2007, 8.293], [11.7659, -2.4607, 9.1895], [13.7269, -0.4363, 10.0861], [13.7269, 1.1518, 6.5], [7.844, -9.3279, 8.293], [13.7269, 2.3822, 9.1895], [7.844, -5.2791, 10.0861], [3.922, 3.1762, 7.3965], [7.844, 3.1762, 7.3965], [1.961, -1.6667, 7.3965], [9.805, -1.6667, 7.3965], [11.7659, 3.1762, 7.3965], [5.883, -1.6667, 7.3965], [13.7269, -1.6667, 7.3965], [7.844, -6.5095, 7.3965], [9.8149, -6.0705, 11.9102], [1.9397, 0.7542, 12.8228], [3.922, 2.8652, 13.7312], [2.0572, 1.9773, 15.3929], [5.873, 3.6152, 11.9102], [5.9043, 0.7542, 12.8228], [7.8567, 2.7896, 13.6213], [5.7868, 1.9773, 15.3928], [7.7978, 3.3004, 16.2182], [7.8537, 8.4775, 11.9011], [7.8599, 5.6129, 12.7785], [1.9628, -2.0228, 13.6245], [7.8407, 6.8373, 15.4097], [1.965, -1.4467, 16.2253], [7.8343, -1.2082, 11.9011], [7.828, -4.0728, 12.7785], [9.7856, -2.0038, 13.5487], [7.8473, -2.8484, 15.4097], [10.2795, -1.9952, 16.0555], [9.8058, 3.6292, 11.9], [9.7963, 0.7914, 12.8251], [11.766, 2.8392, 13.6412], [9.8654, 1.9563, 15.4649], [11.766, 3.556, 16.2326], [3.922, -1.2138, 11.8999], [3.922, -4.0888, 12.8218], [5.8812, -2.0227, 13.6245], [3.922, -2.9511, 15.4569], [5.8789, -1.4467, 16.2253], [11.766, -1.2019, 11.8853], [11.766, -4.0394, 12.9098], [13.7463, -2.0038, 13.5487], [11.7659, -4.1861, 16.327], [13.2524, -1.9953, 16.0555], [5.8822, -6.0565, 11.9], [13.7356, 0.7914, 12.8251], [7.8313, -6.8961, 13.6213], [13.6665, 1.9564, 15.4649], [7.8901, -6.3851, 16.2183], [3.922, 1.5841, 11.0205], [7.8008, 9.6778, 14.7464], [7.8438, 1.5947, 11.0009], [3.922, -0.0457, 14.6347], [9.8136, 6.438, 11.0032], [5.9968, 4.8607, 14.6668], [9.8174, -3.2644, 11.0118], [5.9294, -4.8473, 14.6753], [11.7659, 1.5934, 11.0145], [7.8871, -0.0079, 14.7464], [5.8743, -3.2477, 11.0032], [9.7585, 4.8384, 14.6753], [5.8705, 6.4213, 11.0118], [9.6912, -4.825, 14.6668], [7.8442, -8.091, 11.0009], [11.766, -0.0086, 14.6526]]}}}}, "for reference, copper's vacancy on (111), calculated alike": {"migration barrier, eV": {"r²SCAN": 0.74, "PBEsol": 0.75, "RPBE": 0.63}, "activation energy, with its formation, eV": {"r²SCAN": 1.61, "PBEsol": 1.68, "RPBE": 1.35}}, "run_times": ["r²SCAN relaxation of the crystal, and its stresses in each functional, in the DFT code (4 atoms): 100 s on 16 vCPUs (AMD EPYC).", "r²SCAN relaxation of the clean face in the DFT code (12 atoms): 10 s on 16 vCPUs (AMD EPYC).", "r²SCAN relaxation (96 atoms): 83 s on 16 vCPUs (Intel Xeon).", "r²SCAN single point, with a search for lower electronic states, in the DFT code, 4 runs (95 to 96 atoms): 50 to 119 s each on one H100.", "PBEsol single point, with a search for lower electronic states, in the DFT code, 4 runs (95 to 96 atoms): 14 to 18 s each on one H100.", "RPBE single point, with a search for lower electronic states, in the DFT code, 4 runs (95 to 96 atoms): 18 to 33 s each on one H100.", "r²SCAN vibrations in the DFT code (96 atoms): 41 s on one H100.", "search for forms and paths on a learned potential, 2 runs (95 atoms): 228 to 326 s each on 16 vCPUs (AMD EPYC, Intel Xeon).", "r²SCAN single points on proposed structures in the DFT code (95 atoms): 18 s on one H100.", "r²SCAN relaxation (95 atoms): 9 s on one H100.", "r²SCAN climbing-image elastic band in the DFT code, 2 runs (95 atoms): 21 to 28 s each on one H100.", "r²SCAN vibrations, for some of the atoms, in the DFT code, 9 runs (95 atoms): 61 to 76 s each on one H100."]}